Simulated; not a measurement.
{"formula": "PdCl2", "space_group": "P2_1/c", "property": "lattice thermal conductivity", "of": {"temperature_K": 300}, "method": {"name": "the phonons' Boltzmann equation with three-phonon, four-phonon and isotope scattering, and wave-like tunnelling between branches, on forces from r²SCAN+rVV10", "program": "The DFT code, phono3py 4.13 and FourPhonon 1.3, with our own scripts for the force constants", "known_error": "In our test of r²SCAN+rVV10 near 300 K on 14 crystals of layers or chains, and none of molecules, it was typically a factor of 1.4 from the measured value, and mostly too high."}, "notes": ["The conductivity is a mean over directions, for the perfect lattice as it is at 0 K, whether or not that survives to this temperature.", "The force constants were fitted to the forces in 244 randomly displaced supercells, with Born charges found by perturbation theory with r²SCAN.", "Across weak bonds the value is the least sure: in three layered crystals, other random supercells moved it by 11 to 24%, and the ratio of the best direction to the worst by up to 37%.", "The strongest bonds set the cubic forces' share, which says little of a loosely held atom.", "The carriers' medians are weighted by the heat that each mode carries, and that of the free path needn't be the product of the other two. These medians follow whichever modes still carry the heat, so more scattering can raise them.", "The carriers' speed along a direction is only its part that way, and the figures that name no direction are of the mean.", "Branches are counted from the lowest at each wavevector.", "The phonons' mesh has 2,057 wavevectors, and a listed mode's share of the heat is that of all its equivalent wavevectors together. The modes nearest Γ also stand for the longer waves that the mesh misses, so their shares, and those of the lowest frequencies, depend on the mesh. The four-phonon rates are sampled at random, so the lifetime and share of a mode that is scattered mostly that way can be far off.", "Tunnelling between branches is in the conductivity, and is left out of the shares of the heat and of the medians.", "The grains' walls are taken to scatter every phonon. The values by axis within one grain include tunnelling.", "Wavevectors q are in the reciprocal axes of the conventional cell."], "caution": "The crystal's structure or ground state is in some doubt; see the notes after the results.", "values": {"conductivity_W_per_m_K": 4.9, "conductivity_by_axis_W_per_m_K": {"a": 2.1, "b": 3.9, "c": 9.6}, "principal_conductivities_W_per_m_K": [1.2, 3.9, 9.6], "isotopically_pure_conductivity_W_per_m_K": 5.1, "conductivity_in_100_nm_grains_W_per_m_K": 3.8, "conductivity_by_axis_within_one_100_nm_grain_W_per_m_K": {"a": 1.6, "b": 3.2, "c": 7.4}, "frequency_below_which_heat_is_carried_in_100_nm_grains_cm-1": {"50%": 65, "90%": 156}, "percent_of_heat_by_the_lowest_three_branches_in_100_nm_grains": 56, "lattice_thermal_diffusivity_mm2_per_s": 2.8, "isochoric_heat_capacity_MJ_per_m3_K": 1.75, "heat_carriers": {"median_free_path_nm": 18, "median_speed_km_per_s": 1.9, "median_lifetime_ps": 7.6, "percent_of_heat_capacity_that_carries_half_the_heat": 4.6}, "heat_carriers_along_the_best_direction": {"median_speed_km_per_s": 2.3, "median_lifetime_ps": 7.1, "percent_of_heat_capacity_that_carries_half_the_heat": 2.5}, "heat_carriers_along_the_worst_direction": {"median_speed_km_per_s": 1.0, "median_lifetime_ps": 15, "percent_of_heat_capacity_that_carries_half_the_heat": 0.77}, "frequency_below_which_heat_is_carried_cm-1": {"50%": 60, "90%": 148}, "percent_of_heat_by_frequency_cm-1": {"0 to 20": 7, "20 to 40": 21, "40 to 60": 21, "60 to 80": 17, "80 to 100": 6, "100 to 120": 10, "120 to 140": 5, "140 to 160": 4, "160 to 180": 3, "over 180": 4}, "percent_of_heat_by_branch": {"1": 18, "2": 16, "3": 27, "4": 11, "5": 9, "6": 5, "7 to 18": 14}, "modes_that_carry_the_most_heat": [{"branch": 3, "at": "q = (1/11, 1/17, −1/11)", "equivalent_wavevectors": 4, "frequency_cm-1": 30, "speed_km_per_s": 5.0, "lifetime_ps": 33, "percent_of_heat": 1.8}, {"branch": 3, "at": "q = (0, 1/17, 1/11)", "equivalent_wavevectors": 4, "frequency_cm-1": 29, "speed_km_per_s": 5.1, "lifetime_ps": 29, "percent_of_heat": 1.6}, {"branch": 3, "at": "q = (1/11, 0, −1/11)", "equivalent_wavevectors": 2, "frequency_cm-1": 28, "speed_km_per_s": 5.4, "lifetime_ps": 30, "percent_of_heat": 1.1}, {"branch": 3, "at": "q = (1/11, 1/17, −2/11)", "equivalent_wavevectors": 4, "frequency_cm-1": 54, "speed_km_per_s": 5.3, "lifetime_ps": 20, "percent_of_heat": 1.0}, {"branch": 3, "at": "q = (0, 1/17, 0)", "equivalent_wavevectors": 2, "frequency_cm-1": 13, "speed_km_per_s": 2.4, "lifetime_ps": 120, "percent_of_heat": 0.9}, {"branch": 3, "at": "q = (0, 2/17, 1/11)", "equivalent_wavevectors": 4, "frequency_cm-1": 35, "speed_km_per_s": 4.2, "lifetime_ps": 27, "percent_of_heat": 0.8}, {"branch": 3, "at": "q = (0, 0, 1/11)", "equivalent_wavevectors": 2, "frequency_cm-1": 26, "speed_km_per_s": 5.6, "lifetime_ps": 20, "percent_of_heat": 0.7}, {"branch": 3, "at": "q = (1/11, 2/17, −1/11)", "equivalent_wavevectors": 4, "frequency_cm-1": 36, "speed_km_per_s": 4.1, "lifetime_ps": 25, "percent_of_heat": 0.7}], "heat_capacity_weighted_anharmonic_linewidth_percent_of_frequency": 1.3, "cubic_forces_at_classical_thermal_displacements_percent_of_harmonic": 18, "four_phonon_percent_of_heat_carrying_phonons_scattering": 18, "tunnelling_percent_of_conductivity": 1}, "structure": {"cell": {"a": 5.518, "b": 3.83, "c": 6.456, "beta": 107.63}, "sites": [["Pd", "2a", 0, 0, 0], ["Cl", "4e", 0.2575, 0.243, 0.8145]], "relaxed_in": "r²SCAN+rVV10", "starting_structure": "a calculated one from the Materials Project"}, "ground_state": {"method": "r²SCAN+rVV10", "program": "dft", "energy_above_hull_meV_per_atom": 0, "magnetic_order": "none"}, "notes_on_the_results": {"notes": ["The direction of the lowest principal value lies 1° from the normal to b and c.", "The conductivity would be 29% higher without four-phonon scattering, and 8% lower in the relaxation-time approximation.", "Our own correction for the longest sound waves, which phono3py's mesh samples poorly, gives 5% of the conductivity.", "By the fitted force constants, the lowest optical mode at Γ is 51 cm⁻¹, with 100% of its kinetic energy on Cl; and the lowest mode of the waves that double the cell, at q = (0, 0, 1/2), is 35 cm⁻¹, with 58% of its kinetic energy on Cl and 42% on Pd. Under 40 cm⁻¹ the fit can be off by tens of cm⁻¹, and can hide a weak instability. A mode can be low because its atoms are heavy, so these shares needn't show which atom is held most loosely.", "A separate calculation of its harmonic spectrum, by frozen waves, found no imaginary mode at its own wavevectors.", "The remaining notes are on the crystal's structure and ground state.", "In our tests on compounds of Rh, Ir, Pd, Pt or Au with oxygen or a halogen, so narrow a gap in r²SCAN+rVV10 was typically 45 to 65% narrower than HSE06's, which may itself be too wide."]}, "run_times": {"this_property": ["Drawing of randomly displaced supercells: 2 s on 4 vCPUs (AMD EPYC).", "r²SCAN+rVV10 single point, 112 runs: from 4 s (24 atoms, 18 k-points) to 22 s (30 atoms, 36 k-points) on 16 vCPUs, summing to 15 min.", "r²SCAN+rVV10 single point, 136 runs: from 11 s (18 atoms, 15 k-points) to 23 s (30 atoms, 2×2×2 k-mesh) on 4 vCPUs (AMD EPYC), summing to 33 min.", "r²SCAN DFPT permittivity and Born charges with their ground state (6 atoms, 160 k-points, further k-points of its own for the field's response): 20 s on 16 vCPUs (AMD EPYC).", "phono3py and FourPhonon, phonon Boltzmann transport with three-phonon scattering and randomly sampled four-phonon processes, after a fit of force constants to given forces (6 atoms, 2,057 three-phonon q-points): 6.1 min on 16 vCPUs (AMD EPYC).", "Together these used 8.0 vCPU-hours."]}}